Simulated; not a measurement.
{"formula": "HfTiZnC", "space_group": "R3m", "property": "optical response and colour of a metal", "method": {"name": "r²SCAN", "program": "dft", "known_error": "In our tests on 21 metals, its reflectance near 633 nm missed the measured one by 4 percentage points in the median, but by 19 to 28 in copper, TiN and AuAl₂, and in an earlier test by 38 in VN."}, "notes": ["The spectrum is that of independent particles, without local fields or spin–orbit coupling. The free electrons' damping isn't calculated, but taken as 0.1 eV. The transitions between bands are smeared by 0.1 eV, and their lifetimes, which would smooth peaks and dips, are left out.", "A reflectance is a flat surface's at normal incidence, and the colour is that of its mirror reflection in daylight. They and ε are means over polarisations. The film is free-standing and has that mean ε, and the sunlight is AM1.5G. The sphere is far smaller than the wavelength, and a value for a range is a mean over photon energy. The dip is the lowest clear local minimum from 390 to 750 nm, and its place is only rough.", "The lowest plasmon is taken as the first energy at which ε₁ rises through zero with an ε₂ under 2, or under 5 if that zero is sharp. The strongest peak of energy loss can lie far higher. Over 8 eV ε₁ often grazes zero, so the plasmon can be many eV wide, and another zero could have counted. Its energy hasn't been tested against measurement."], "structure": {"cell": {"a": 3.162, "c": 20.549}, "sites": [["Hf", "3a", 0, 0, 0], ["Ti", "3a", 0, 0, 0.4509], ["Zn", "3a", 0, 0, 0.2227], ["C", "3a", 0, 0, 0.7307]], "relaxed_in": "r²SCAN", "starting_structure": "a calculated one from the Alexandria database"}, "values": {"unscreened_plasma_energy_of_free_electrons_eV": 3.8, "least_unscreened_plasma_energy_over_polarisations_eV": 3.07, "polarisation_of_plasmon_and_onset": "across c", "lowest_plasmon_eV": 16.43, "interband_onset_eV": null, "reflectance_percent": {"450 nm": 47, "550 nm": 38, "633 nm": 48, "650 nm": 49}, "permittivity_at_633_nm": {"ε1": -0.37, "ε2": 14}, "dip_in_reflectance": {"wavelength_nm": 540, "reflectance_percent": 38}, "interband_ε2": {"0.5 eV": 18, "0.75 eV": 26, "1 eV": 29, "1.25 eV": 44, "1.5 eV": 23, "2 eV": 13, "3 eV": 15, "5 eV": 12}, "plasmonic_quality_−ε1/ε2_at_633_nm": 0.03, "colour_CIELAB": {"L*": 70, "a*": 9, "b*": -5, "C*": 10}, "sunlight_absorbed_by_an_opaque_piece_percent": 47, "daylight_through_a_10_nm_film_percent": 36, "width_of_hyperbolic_range_eV": 0.0, "absorption_of_a_small_sphere_in_water_um2_per_um3": {"400 to 700 nm": 15, "700 to 1350 nm": 5.1}, "mean_interband_ε2_from_800_to_2500_nm": 29}, "ground_state": {"method": "r²SCAN", "program": "dft", "energy_above_hull_meV_per_atom": 78, "magnetic_order": "none"}, "notes_on_the_results": {"notes": ["The free electrons' plasma energy is 3.80 eV (4.1 across c and 3.1 along c). The plasmon is given for light polarised across c, where the crystal conducts best. That polarisation's ε₁ first rises through zero at 0.67 eV, but with an ε₂ of 33 that is too damped to count as a plasmon. The lowest zero that is sharp, or has little loss, is the plasmon at 16.43 eV.", "Up to 8 eV, the mean ε₂ of the transitions between bands has local peaks of 44 at 1.2 eV, 17 at 2.8 eV and 12 at 5.0 eV. For light polarised across c, the ε₂ of the transitions between bands is already over 1 at 0.3 eV, the lowest energy that is looked at, so no onset is given. A clear window, in which it stays under 1 just above the plasmon, is looked for only where the plasmon lies under 5 eV.", "Between 0.5 and 5 eV, a small sphere of it in water absorbs with its most prominent peak at 4.07 eV, where its cross-section for each volume is 47 μm² per μm³ and ε is −0.67 + 6.5i for the polarisation that absorbs most. The sphere's plasmon needs ε₁ near −3.5 and a small ε₂.", "From 4.81 eV to 5.54 eV, ε₁ is negative for one polarisation and positive for another, and that is the widest of several such stretches. But to count as hyperbolic it has to be larger in size than ε₂ in both, and no such range is 0.05 eV wide. Within that stretch it comes nearest at 5.04 eV, where ε is −1.9 + 11i across c and 1.8 + 11i along c."]}, "run_times": {"this_property": ["r²SCAN single point with independent-particle optics (4 atoms, 1,323 k-points, 57 bands, k·p interpolation between the k-points): 54 s on 4 vCPUs (AMD EPYC)."]}}